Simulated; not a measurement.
{"formula": "KBa2USe5", "space_group": "Immm", "property": "orbital make-up of the electronic states", "method": {"name": "r²SCAN+rVV10, with Löwdin's projections of the states", "program": "our DFT code", "known_error": "In our tests on 61 crystals, our DFT code and VASP agreed within 0.05 eV on a centre and 1 point on a share nine times in ten, but another choice of orbitals often changes a share by 10 to 60% of itself, and typically moves a centre by 0.1 eV, or by 0.3 for an early metal's d and 0.7 for a metal's p."}, "notes": ["Our DFT code projects the states on free atoms' orbitals, made orthogonal by Löwdin's method, and our own script averages over energy, so counts and shares are approximate.", "A shell's centre is the mean energy of the middle 80% of its filled states, over all its element's atoms, and its marks are the means around their 10% and 90% points. Its count includes its share of the bonds, so a formally empty shell has one too.", "Energies are from the valence-band top, and states are counted down to −12 eV, or −17 for K 3p, Ba 5p, U 6d and Se 4p. A shell may have gaps between its marks, so its centre is a mean and needn't be a level. Weight in a distant band can pull a mark far out, and the centre too.", "In reality the 5f states of U are much changed by spin–orbit coupling and by correlation, which are left out, so their figures are only a rough guide.", "The shares of the highest filled and the lowest empty state are means over any states that are degenerate with them. Those within 0.3 eV can differ, since a flatter band nearby can outweigh that state.", "The rest of the states lies in shells that aren't named, such as most elements' outer s, or in no orbital, as between the atoms. Most metals' empty p shells aren't projected on, so their neighbours' counts and shares take in part of that weight.", "The empty d shell of Ba is projected on for the shares, and not for the counts.", "The d shells of Ba and U are wide enough to take in part of the neighbours' states, so their weight in the filled states can be too high.", "These states are calculated without spin–orbit coupling, which would split Ba 5p and Se 4p.", "The remaining notes are on the crystal's structure and ground state.", "A partly filled 5f shell has several states in r²SCAN, and a calculation can end in one that is up to 0.1 eV per atom above the lowest, with another gap and another ranking of the magnetic orders.", "The ground state's moments on uranium are the spins alone, without the orbital moments that spin–orbit coupling brings. The real moments on uranium, and their order, may be quite different, or they may vanish.", "r²SCAN puts the filled 5f levels of uranium too high and the empty ones too low, so the real gap may be much wider than r²SCAN's.", "With spin–orbit coupling a gap in r²SCAN+rVV10 is usually too narrow, so it needn't be nearer the real one than the gap without.", "r²SCAN+rVV10 can choose the wrong magnetic order, or give one to a crystal that really has none."], "structure": {"cell": {"a": 5.326, "b": 7.774, "c": 15.433}, "sites": [["K", "2a", 0, 0, 0], ["Ba", "4j", 0.5, 0, 0.2903], ["U", "2c", 0.5, 0.5, 0], ["Se", "2d", 0.5, 0, 0.5], ["Se", "8l", 0, 0.2394, 0.3697]], "relaxed_in": "r²SCAN+rVV10", "starting_structure": "a calculated one from the Alexandria database"}, "values": {"filled_shells": {"K 3p": {"electrons_per_atom": 6.0, "centre_eV": -14.06, "lower_mark_eV": -14.1, "upper_mark_eV": -14.0}, "Ba 5p": {"electrons_per_atom": 6.0, "centre_eV": -12.78, "lower_mark_eV": -13.2, "upper_mark_eV": -11.6}, "U 6d": {"electrons_per_atom": 2.8, "centre_eV": null, "lower_mark_eV": null, "upper_mark_eV": -1.9}, "U 5f": {"electrons_per_atom": 2.9, "centre_eV": -1.01, "lower_mark_eV": -2.1, "upper_mark_eV": -0.4}, "Se 4p": {"electrons_per_atom": 4.8, "centre_eV": -1.79, "lower_mark_eV": -3.1, "upper_mark_eV": -0.7}}, "shares_within_0.3_eV_of_the_valence_band_top_percent": {"Se 4p": 91, "U 5f": 4, "Ba 5d": 4, "the rest": 2}, "shares_within_0.3_eV_of_the_conduction_band_bottom_percent": {"U 5f": 76, "Se 4p": 14, "Ba 5d": 5, "U 6d": 1, "the rest": 4}, "shares_of_the_highest_filled_state_percent": {"Se 4p": 98, "the rest": 2}, "shares_of_the_lowest_empty_state_percent": {"U 5f": 78, "Se 4p": 10, "Ba 5d": 7, "the rest": 4}}, "ground_state": {"method": "r²SCAN+rVV10", "program": "our DFT code", "energy_above_hull_meV_per_atom": 61, "magnetic_order": "antiferromagnetic"}, "notes_on_the_results": {"notes": ["Part of U 6d lies far down, among the s bands, which pull its lower mark down to −12.2 eV, and can pull its centre too, which comes out at −4.24 eV, so neither is given as a value.", "The highest energy at which K 3p holds most of the states is −14.00 eV, and the next band begins 0.25 eV above that. The highest energy at which Ba 5p holds most of the states is −12.65 eV, and the next band begins 0.05 eV above that."]}, "run_times": {"this_property": ["Our DFT code, r²SCAN+rVV10 single point with density of states, 2 runs (18 atoms, 4×4×4 k-mesh, 448-point k-mesh for the density of states, spin-polarised): 5.5 to 6.0 min each on 16 vCPUs (Intel Xeon).", "Of these, the runs added for the analysis of the shells (methods run: r²SCAN+rVV10) used 88 vCPU-minutes.", "Of these, the runs added for the analysis of the band edges (methods run: r²SCAN+rVV10) used 95 vCPU-minutes.", "A calculation may also rest on runs that weren't added for it."]}}